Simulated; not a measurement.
{"formula": "ZrMn10Si2", "space_group": "P2_1", "property": "magnetic ground state among collinear orders", "method": {"name": "r²SCAN", "program": "dft", "known_error": "On metals of V to Ni other than oxides and halides in our tests, it told rightly whether a magnet has a net moment or is an antiferromagnet in 82 of 96, made strong magnets' net moments 14% too large on average, and gave moments to 13 of 22 that have no magnetic order. Its competing phases and elements may have used any of our builds. Put on one zero, their energies agreed within 0.13 meV per atom in nine of ten, but about one magnetic run in fifty ended in another state."}, "notes": ["The moments are spins alone, and a site's is that within a sphere whose radius is about 0.4 of its atom's shortest bond.", "A label such as Mn5 counts that element's sites, in the structure's order.", "The polarisation is averaged over about 0.1 eV.", "Moments that are too large can reverse the polarisation's sign, as they do in iron.", "In our tests r²SCAN made most magnetic metals' net moments too large, a few by over half. A weak moment can be several times too large, and even a large one may not be real.", "r²SCAN's large moments on Mn made several metals' volumes over 5% too large in our tests."], "caution": "Some of these results are doubtful; see the notes after them.", "values": {"magnetic_order": "ferrimagnetic", "kind_of_order_is_decided_in_this_method": true, "net_moment_μB_per_formula_unit": 1.11, "magnetisation_T": 0.071, "site_moments_μB": {"Zr": -0.05, "Mn5": 3.04, "Mn4": 3.16, "Mn2": 3.07, "Mn3": -3.18, "Mn7": 3.41, "Mn9": -3.37, "Mn6": 3.48, "Mn10": -3.32, "Mn1": -2.68, "Mn8": -2.58}, "spin_polarisation_at_fermi_level_percent": 1, "list_of_orders": [{"order": "spins opposed in all of the Mn–Mn pairs at 2.43 Å, all at 2.50 Å, none at 2.54 Å, none at 2.56 Å, 8/9 at 2.59 Å, half at 2.63 Å and none at 4.86 Å", "energy_meV_per_magnetic_atom": -216}, {"order": "the ground state's order (spins opposed in all of the Mn–Mn pairs at 2.43 Å, all at 2.50 Å, all at 2.54 Å, half at 2.56 Å, 5/9 at 2.59 Å, half at 2.63 Å and half at 4.86 Å)", "energy_meV_per_magnetic_atom": -195}, {"order": "spins opposed in all of the Mn–Mn pairs at 2.43 Å, all at 2.50 Å, all at 2.54 Å, half at 2.56 Å, 5/9 at 2.59 Å, half at 2.63 Å and none at 4.86 Å", "energy_meV_per_magnetic_atom": -188}, {"order": "spins opposed in none of the Mn–Mn pairs at 2.43 Å, none at 2.50 Å, none at 2.54 Å, none at 2.56 Å, 4/9 at 2.59 Å, all at 2.63 Å and none at 4.86 Å", "energy_meV_per_magnetic_atom": -181}, {"order": "parallel spins on Mn with Zr opposed", "energy_meV_per_magnetic_atom": 0}]}, "structure": {"cell": {"a": 6.52, "b": 8.492, "c": 6.6, "beta": 98.1}, "sites": [["Zr", "2a", 0.1287, 0, 0.375], ["Mn", "2a", 0.1184, 0.9715, 0.8855], ["Mn", "2a", 0.156, 0.3405, 0.3464], ["Mn", "2a", 0.1584, 0.6475, 0.3424], ["Mn", "2a", 0.218, 0.2186, 0.7228], ["Mn", "2a", 0.2259, 0.7288, 0.7149], ["Mn", "2a", 0.2503, 0.4774, 0.976], ["Mn", "2a", 0.381, 0.8129, 0.1112], ["Mn", "2a", 0.3842, 0.4735, 0.6294], ["Mn", "2a", 0.3891, 0.1658, 0.1056], ["Mn", "2a", 0.4791, 0.9754, 0.7285], ["Si", "2a", 0.0018, 0.7104, 0.9806], ["Si", "2a", 0.4862, 0.2161, 0.4965]], "relaxed_in": "r²SCAN", "starting_structure": "a calculated one from the Alexandria database"}, "ground_state": {"method": "r²SCAN", "program": "dft", "energy_above_hull_meV_per_atom": 78}, "notes_on_the_results": {"notes": ["By their coarse meshes of k-points, the list's energies can be several meV off.", "The crystal's relaxation began in space group Cmcm with 26 atoms in the primitive cell, and didn't keep that symmetry.", "Spins are opposed in all of the Mn10–Mn6 pairs at 2.44 Å and in all of the Mn1–Mn2 pairs at 2.45 Å.", "This is the lowest state found from 97 collinear starts. The list's distances and energies, per Mn, are from rougher runs with fewer k-points, on one structure from earlier in the search, far from the final one. With the two compared states relaxed and with the full k-points, this state lies 32 meV per Mn below the state that parallel spins led to. The order that is lowest in the list ends 1.4 meV per Mn above this one. Some spins of a parallel start turned over by themselves, so there is no relaxed parallel state to compare with. The list leaves out further states, from −172 up.", "By our own fit to the orders' energies, the couplings compete. So a non-collinear order, which this search leaves out, may be lower."]}}